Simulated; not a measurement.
{"formula": "Ir3Te2Se4", "space_group": "C2/m", "property": "electric field gradients and quadrupole couplings", "method": {"name": "r²SCAN", "program": "dft", "known_error": "These runs use's own PAW data, which differ from the ground state's."}, "notes": ["The gradients are for atoms at rest. Vzz is the tensor's principal value of largest size. A coupling is the size of eQVzz/h, for the isotope's tabulated quadrupole moment Q (Stone, IAEA, INDC(NDS)-0833, 2021). A site's number counts its element's sites in the structure's order.", "Spin–orbit coupling is left out, which can move the gradients at and beside Ir and Te. In our tests it moved some heavy elements' by next to nothing, and Bi's in Bi₂Se₃ by over half."], "caution": "Some of these results are doubtful; see the notes after them.", "structure": {"cell": {"a": 19.121, "b": 3.845, "c": 5.097, "beta": 90.25}, "sites": [["Ir", "2a", 0, 0, 0], ["Ir", "4i", 0.3451, 0, 0.4942], ["Te", "4i", 0.218, 0, 0.2491], ["Se", "4i", 0.1172, 0, 0.7866], ["Se", "4i", 0.4586, 0, 0.7209]], "relaxed_in": "r²SCAN", "starting_structure": "a calculated one from the Open Quantum Materials Database"}, "values": {"sites": {"Ir1": {"Vzz_1e21_V_per_m2": 8.71, "asymmetry": 0.56, "Vzz_axis": "along c", "isotope": "191Ir", "quadrupole_coupling_size_MHz": 172, "highest_NQR_line_MHz": 90.4}, "Ir2": {"Vzz_1e21_V_per_m2": -11.0, "asymmetry": 0.38, "Vzz_axis": "along b", "isotope": "191Ir", "quadrupole_coupling_size_MHz": 217, "highest_NQR_line_MHz": 111}, "Te": {"Vzz_1e21_V_per_m2": 24.2, "asymmetry": 0.22}, "Se1": {"Vzz_1e21_V_per_m2": 12.7, "asymmetry": 0.51}, "Se2": {"Vzz_1e21_V_per_m2": 14.9, "asymmetry": 0.12}}}, "ground_state": {"method": "r²SCAN", "program": "dft", "energy_above_hull_meV_per_atom": 28, "magnetic_order": "none"}, "notes_on_the_results": {"notes": ["By Löwdin's projections in the DFT code, Ir1's d orbitals hold 7.92 electrons, and dxy + dx²−y² − (dxz + dyz)/2 − dz² is −0.01, with z along the axis of Vzz; Ir2's d orbitals hold 8.05 electrons, and dxy + dx²−y² − (dxz + dyz)/2 − dz² is −0.01, with z along the axis of Vzz. These counts move charge from anions to cations, so they compare only between sites with like neighbours, and to about 0.03 electron. A positive imbalance makes Vzz more positive, but uneven p orbitals, which aren't counted, often outweigh it.", "The gradient at Ir1 and Ir2 is less sure than the known error says.", "At Te, Se1 and Se2, a coarser mesh of k-points may change the gradient by up to a quarter, or by 0.04 × 10²¹ V/m² where it is small."]}, "run_times": {"this_property": ["r²SCAN single point with electric field gradients (9 atoms, 1,980 k-points): 36 s on 16 vCPUs (Intel Xeon).", "r²SCAN single point with electric field gradients on a coarser k-mesh as a check (9 atoms, 1,120 k-points): 76 s on 4 vCPUs (Intel Xeon).", "r²SCAN single point (9 atoms, 480 k-points): 17 s on 16 vCPUs (AMD EPYC).", "Together these used 19 vCPU-minutes."]}}